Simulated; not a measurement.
{"formula": "U3Cu4Ge4", "space_group": "Immm", "property": "relaxed structure and formation energy", "method": {"name": "r²SCAN", "program": "dft", "known_error": "On compounds of Pa to Cm in our tests, with or without rVV10, it missed over 50 measured formation enthalpies by 0.07 to 0.08 eV per atom and 147 volumes by 2.2% on average."}, "notes": ["A learned potential took the relaxation's first steps, and DFT finished it. No distortion of lower symmetry was looked for, except any that an order of spins or orbitals brings, so the crystal may be unstable against one.", "The values with spin–orbit coupling rest on a further run, with no atom moved and the spins started along c. All the others leave it out. With Pa to Cm we haven't tested the coupling's effect on the formation energy, which can differ much between functionals.", "The hull is built from a list of measured and predicted phases of these elements, in the same method. Most of those were relaxed by a learned potential and then loosely by DFT, which in a few left the potential's cell as it was.", "In our tests the cohesive energies of 22 transition metals missed by 0.4 eV per atom on average, and a compound carries its elements' errors in proportion.", "In our tests the cohesive energies of Th to Cm missed by up to 1 eV per atom.", "The states at the Fermi level are averaged over about 0.1 eV.", "A label such as U1 counts that element's sites, in the structure's order.", "The formation energy is relative to α-U, fcc Cu and diamond Ge.", "Our list of phases has no other structure of this formula, so none was compared.", "A partly filled 5f shell has several states in r²SCAN, and a calculation can end in one that is up to 0.1 eV per atom above the lowest, with another gap and another ranking of the magnetic orders. In our tests, r²SCAN's volumes for metals with moments on uranium ran from 4% too small to 7% too large.", "The moments on uranium are the spins alone, without the orbital moment, which opposes the spin and is usually as large or larger. The real moments on uranium, and their order, may be quite different, and in many such metals they vanish.", "Uranium has no stable isotope, so this crystal is radioactive.", "DFT can miss strong correlation in the 5f bands of uranium, so the real states at the Fermi level may be quite different.", "r²SCAN can give a metal moments that are too large, or that the real one lacks, and can choose the wrong order."], "caution": "Some of these results are doubtful; see the notes after them.", "values": {"formation_energy_eV_per_atom": -0.366, "energy_above_hull_meV_per_atom": 0, "cohesive_energy_eV_per_atom": 4.68, "band_gap_eV": 0.0, "states_at_fermi_level_per_eV_per_atom": 0.45, "unenhanced_sommerfeld_coefficient_mJ_per_K2_per_mol_of_atoms": 1.06, "density_g_per_cm3": 10.51, "volume_Å3_per_atom": 18.09, "magnetic_order": "antiferromagnetic", "kind_of_order_is_decided_in_this_method": true, "net_moment_μB_per_formula_unit": 0.0, "formation_energy_with_spin_orbit_eV_per_atom": -0.362, "band_gap_with_spin_orbit_eV": 0.0, "states_at_fermi_level_with_spin_orbit_per_eV_per_atom": 0.5, "dimensions_of_bonding": 3, "is_polar": false, "nearest_neighbours_Å": {"Cu–Cu": 2.46, "Cu–Ge": 2.48, "U–Ge": 2.96, "U–Cu": 3.03}, "neighbours": {"U1": "6 Ge (4 at 2.96 and 2 at 3.00 Å), 8 Cu at 3.44 Å and 4 U at 3.73 Å", "U2": "6 Cu (4 at 3.03 and 2 at 3.08 Å), 8 Ge (2 at 3.08, 4 at 3.10 and 2 at 3.47 Å) and 3 U (1 at 3.61 and 2 at 3.73 Å)", "Cu": "1 Cu at 2.46 Å, 4 Ge (1 at 2.48, 2 at 2.59 and 1 at 2.60 Å) and 3 U (2 at 3.03 and 1 at 3.08 Å)", "Ge1": "2 Cu at 2.48 Å, 1 Ge at 2.53 Å and 6 U (2 at 2.96 and 4 at 3.10 Å)", "Ge2": "6 Cu (4 at 2.59 and 2 at 2.60 Å) and 5 U (1 at 3.00, 2 at 3.08 and 2 at 3.47 Å)"}, "lowest_mixture_of_other_formulas": [{"formula": "UCuGe", "space_group": "P-6m2", "share_of_atoms": 0.545, "formation_energy_eV_per_atom": -0.334, "structure_is_from": "the Materials Project"}, {"formula": "UCu2Ge2", "space_group": "I4/mmm", "share_of_atoms": 0.455, "formation_energy_eV_per_atom": -0.344, "structure_is_from": "the Materials Project"}], "energy_above_that_mixture_meV_per_atom": -27}, "measured": ["The measured magnetic order is ferromagnetic, down to 2 K, by ac magnetic susceptibility, on a single crystal (Gorbunov et al., Physical Review B, 2022).", "The measured net moment is 5.1 μB per formula unit, along a, on a single crystal (quoted by Gorbunov et al., Physical Review B, 2022). In U the orbital moment opposes the spin and is often the larger, so the measured moment can't be compared with a calculated spin, and any nearness of the two is chance. In this crystal's measurements, a should be the shortest and c the longest. They haven't been renamed to suit the calculated cell, which may name its axes otherwise, as may the papers.", "The measured Curie temperature is 73 K, by ac magnetic susceptibility, on a single crystal (Gorbunov et al., Physical Review B, 2022).", "A real order can be non-collinear, or repeat over a longer distance than any of the few arrangements that are calculated.", "A measured moment includes the orbital part, which a calculation without spin–orbit coupling leaves out.", "Measured: net moment 0.464 μB/atom (along a, on a single crystal)."], "structure": {"cell": {"a": 4.366, "b": 6.525, "c": 13.967}, "sites": [["U", "2a", 0, 0, 0], ["U", "4j", 0.5, 0, 0.3708], ["Cu", "8l", 0, 0.3113, 0.3313], ["Ge", "4h", 0, 0.1935, 0.5], ["Ge", "4i", 0, 0, 0.2149]], "relaxed_in": "r²SCAN", "before_relaxation": {"source": "a calculated one from the Materials Project", "space_group": "Immm", "cell": {"a": 4.369, "b": 6.517, "c": 13.93}, "sites": [["U", "2a", 0, 0, 0], ["U", "4j", 0.5, 0, 0.3708], ["Cu", "8l", 0, 0.3113, 0.331], ["Ge", "4h", 0, 0.1934, 0.5], ["Ge", "4i", 0, 0, 0.2149]]}}, "notes_on_the_results": {"notes": ["The relaxed crystal is itself among the listed phases, one from the Materials Project, and the Materials Project or the COD lists a sample in its space group.", "In its magnetic order, a distortion strains the crystal by up to 0.3%, which is averaged out in the structure that is given."]}, "run_times": {"relaxation_and_ground_state": ["r²SCAN single point, 2 runs (11 atoms): 57 s (48 k-points, spin-polarised) and 58 s (240 k-points, light settings) on 4 vCPUs (AMD EPYC).", "r²SCAN single point, 17 runs (spin-polarised): from 43 s (11 atoms, 240 k-points, light settings) to 15 min (22 atoms, 120 k-points, light settings) on 16 vCPUs (AMD EPYC), summing to 51 min.", "r²SCAN relaxation, 3 runs (spin-polarised): from 2.3 min (11 atoms, 192 k-points, 6 steps) to 9.2 min (22 atoms, 120 k-points, 7 steps) on 16 vCPUs (AMD EPYC), summing to 19 min.", "r²SCAN single point, with its SCF unconverged (22 atoms, 120 k-points, spin-polarised, light settings): 6.2 min on 16 vCPUs (AMD EPYC).", "r²SCAN single point with band energies (22 atoms, 240 k-points, bands at 172 k-points, spin-polarised): 5.1 min on 16 vCPUs (AMD EPYC).", "r²SCAN single point with density of states (22 atoms, 50 k-points, 400-point k-mesh for the density of states, spin-polarised): 1.9 min on 16 vCPUs (AMD EPYC).", "r²SCAN+SOC single point with density of states (22 atoms, 50 k-points, 400-point k-mesh for the density of states): 49 min on 16 vCPUs (AMD EPYC).", "Together these used 35 vCPU-hours."]}}